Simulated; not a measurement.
{"formula": "BaZn", "space_group": "P6_3/mmc", "property": "one free layer's structure and bands, and the energy to peel it off the crystal", "method": {"name": "r²SCAN+rVV10", "program": "dft", "known_error": "In our tests its exfoliation energies lay within the wide scatter of measurements for three crystals and 35% under the one measurement for a fourth, and of gapless layers only graphene has been compared, whose work function it put 0.3 eV too low."}, "notes": ["The layer's values leave out spin–orbit coupling.", "The layer was relaxed with about 14 Å of vacuum between its images, keeping its symmetry, and wasn't tested for distortions or unstable vibrations. Its cell is converged to about 0.3% by its stress, with any steps made between relaxations in fixed cells.", "The space group and the ground state are the bulk crystal's, as are the sizes of the errors in the later notes, though their warnings about the method hold for the layer too."], "caution": "Some of these results are doubtful; see the notes after them.", "structure": {"free_layer": {"layer_group_in_its_standard_setting": "p6/mmm", "cell": {"a": 4.664, "b": 4.664, "gamma": 120.0}, "columns": ["element", "x", "y", "height_Å"], "atoms": [["Ba", 0.0, 0.0, -2.033], ["Ba", 0.0, 0.0, 2.033], ["Zn", 0.3333, 0.6667, 0.0], ["Zn", 0.6667, 0.3333, 0.0]], "relaxed_in": "r²SCAN+rVV10"}, "bulk_crystal": {"cell": {"a": 4.654, "c": 16.627}, "sites": [["Ba", "4f", "1/3", "2/3", 0.6252], ["Zn", "2b", 0, 0, 0.25], ["Zn", "2c", "1/3", "2/3", 0.25]], "relaxed_in": "r²SCAN+rVV10", "starting_structure": "a calculated one from the Open Quantum Materials Database"}}, "values": {"exfoliation_energy_meV_per_Å2": 27.2, "exfoliation_energy_meV_per_atom": 127, "layer_band_gap_eV": 0.0, "layer_states_at_fermi_level_per_eV_per_atom": 0.46, "layer_work_function_eV": 2.4, "layer_magnetic_order": "none", "layer_thickness_between_outermost_nuclei_Å": 4.07, "layer_strain_when_freed_percent": 0.2, "layer_spacing_in_the_crystal_Å": 8.31, "shortest_contact_between_layers_Å": 4.95}, "ground_state": {"method": "r²SCAN+rVV10", "program": "dft", "energy_above_hull_meV_per_atom": 7, "magnetic_order": "none"}, "notes_on_the_results": {"notes": ["Those differ slightly, which adds to the error of any difference between the runs, and can by itself fail a check.", "The shortest contact between the crystal's layers is Ba–Ba, which may be partly a chemical bond, unlike those in the van der Waals crystals of our tests."]}, "run_times": {"this_property": ["r²SCAN+rVV10 single point (8 atoms, 576 k-points): 37 s on 4 vCPUs (Intel Xeon).", "r²SCAN+rVV10 single point (8 atoms, 576 k-points): 21 s on 16 vCPUs (AMD EPYC).", "r²SCAN+rVV10 single point, 4 runs (4 atoms, 144 k-points, cell with vacuum): from 19 s to 65 s (spin-polarised) on 4 vCPUs (Intel Xeon), summing to 2.8 min.", "r²SCAN+rVV10 relaxation in a fixed cell, 3 runs (4 atoms, 144 k-points, cell with vacuum): from 48 s (3 steps) to 76 s (4 steps) on 4 vCPUs (Intel Xeon), summing to 2.9 min.", "r²SCAN+rVV10 single point with band energies (4 atoms, 144 k-points, bands at 78 k-points, cell with vacuum): 31 s on 4 vCPUs (Intel Xeon).", "Together these used 33 vCPU-minutes."]}}